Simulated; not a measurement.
{"formula": "CoGa4", "space_group": "Im-3m", "property": "surface energy and work function", "of": {"face": "(1 0 0)", "termination": "half a plane of Ga, with Co at 1.38 Å beneath it as cut"}, "method": {"name": "r²SCAN on a slab", "program": "dft", "known_error": "In our r²SCAN tests on four faces of Fe and Ni, work functions were 0.25 to 1.0 eV too low, and Fe's mean surface energy matched measurement; other magnets' are untested."}, "notes": ["The slab was started in the crystal's magnetic order, and no other was tried at the face.", "The surface stress is rough: in our test on one face of a metal, it went from 0.8 to 1.9 N/m with the mesh and the thickness.", "The moments are sizes, for each element's outermost atoms, however deep those lie. Each is within a sphere whose radius is about 0.4 of its atom's shortest bond, so a change in that bond at the face changes the value by that alone.", "The cut leaves half of one plane on each side, and a face that ends in a whole plane can have very different values.", "The cut breaks 26.4 Ga–Ga (2.75 Å) and 13.2 Co–Ga (2.38 Å) bonds per nm², for the two new faces together.", "The slab is bare and stoichiometric. A learned potential (PET-OMat) chose its cut and starting positions, from which r²SCAN relaxed it. A reconstruction may have been missed, and no other thickness was tried.", "The remaining notes are on the crystal's structure and ground state.", "r²SCAN puts the magnetic metals Cr, Fe and Co too low in energy beside many of their compounds, so one that has been made can seem unstable, most of all where that element is among its competing phases.", "r²SCAN can give a metal moments that are too large, or that the real one lacks, and can choose the wrong order."], "caution": "Some of these results are doubtful; see the notes after them.", "values": {"surface_energy_J_per_m2": 1.15, "work_function_eV": 3.49, "tensile_surface_stress_averaged_over_directions_N_per_m": -1.2, "outer_atoms_move_out_from_slab_middle_A": {"Ga": -0.08}, "moment_within_spheres_of_topmost_atoms_μB": {"Co": 0.51}, "their_moment_within_spheres_in_the_crystal_μB": {"Co": 0.93}}, "structure": {"cell": {"a": 5.504}, "sites": [["Co", "2a", 0, 0, 0], ["Ga", "8c", 0.25, 0.25, 0.25]], "relaxed_in": "r²SCAN", "starting_structure": "a guess, made by putting other elements into another crystal's structure, and relaxing or resizing it with learned potentials", "slab": {"atoms": 20, "thickness_A": 11.0, "surface_cell": {"a": 5.5, "b": 5.5, "gamma": 90.0}}}, "ground_state": {"method": "r²SCAN", "program": "dft", "energy_above_hull_meV_per_atom": 69, "magnetic_order": "ferromagnetic"}, "notes_on_the_results": {"notes": ["Relaxing moves Ga atoms by up to 1.1 Å, so the values are of a face that has rearranged, and may no longer end as it was cut.", "Another cut of this face gives 1.08 J/m², as the mean of its two sides.", "Another cut of this face gives 1.05 J/m²."]}, "run_times": {"this_property": ["The learned potential PET-OMat, first guess at the structure, which DFT may not use (5 atoms): 10 s on 4 vCPUs (AMD EPYC).", "The learned potential PET-OMat, screening and relaxations of candidate slabs, 4 runs (at most 96 atoms): from 64 s (1 face) to 7.1 min (7 faces) on 16 vCPUs (AMD EPYC), summing to 13 min.", "r²SCAN relaxation in a fixed cell, 7 runs (spin-polarised, cell with vacuum): from 23 s (15 atoms, 64 k-points, 4 steps) to 7.1 min (60 atoms, 21 k-points, 7 steps) on 16 vCPUs, summing to 12 min.", "r²SCAN single point, 7 runs (spin-polarised): from 33 s (15 atoms, 144 k-points, cell with vacuum) to 4.6 min (60 atoms, 40 k-points, cell with vacuum) on 16 vCPUs, summing to 10 min.", "r²SCAN single point, 2 runs (5 atoms, spin-polarised): 84 s (2,448 k-points) and 97 s (2,400 k-points) on 4 vCPUs (Intel Xeon).", "Together these used 9.5 vCPU-hours.", "These runs were for 5 cuts of its faces together."]}}